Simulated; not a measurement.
{"formula": "Zr3Au", "space_group": "Pm-3n", "property": "relaxed structure and ground state", "method": {"name": "PBE0", "program": "dft", "in_general": "The crystal is relaxed with density functional theory in a plane-wave PAW code, using PBE0, a hybrid functional with a quarter of exact exchange, with spin. DFT starts from a learned potential's guess (PET-MAD or PET-OMat) where that lies near the starting structure, and from the starting structure too where the guess goes far. A few collinear magnetic orders are tried wherever a moment survives, and the relaxation keeps the starting symmetry unless such an order lowers it. All this is at 0 K, for perfectly ordered crystals, without zero-point energy, spin–orbit coupling, a Hubbard U or long-range dispersion forces. Here r²SCAN relaxes each crystal first and searches its magnetic orders. PBE0 then relaxes it again on a coarser k-mesh, and its energy is corrected to the usual mesh by the change that r²SCAN shows between the two. In HSE06, where we tested it, that leaves an error of about 2 meV per atom in an insulator, and up to 20 in a metal. Where both functionals give a crystal no moments and a gap of over 0.15 eV, and r²SCAN shows that the coarser mesh displaces its structure, that is corrected in the same way."}, "notes": ["PBE0 began from r²SCAN's result, and ran on a coarser k-mesh. Its energy is corrected to the usual mesh by the change that r²SCAN shows between the two, which in a metal leaves it uncertain by 5 to 20 meV per atom."], "values": {"volume_Å3_per_atom": 20.83, "density_g_per_cm3": 9.38, "formation_energy_eV_per_atom": -0.34, "band_gap_eV": 0.0, "magnetic_order": "none"}, "structure": {"cell": {"a": 5.503}, "sites": [["Zr", "6c", 0.25, 0, 0.5], ["Au", "2a", 0, 0, 0]], "relaxed_in": "PBE0", "starting_structure": "a measured one from the Crystallography Open Database", "before_relaxation": {"space_group": "Pm-3n", "cell": {"a": 5.486}, "sites": [["Zr", "6c", 0.25, 0, 0.5], ["Au", "2a", 0, 0, 0]]}}, "measured": ["Measured at an unlisted temperature: a = 5.486 Å (Zeitschrift für Metallkunde 53, 433, 1962; COD 1510331). The relaxed volume is 0.9% larger."], "notes_on_the_results": {"notes": ["Relaxed Zr₃Au: space group Pm-3n, 8 atoms in the primitive cell, 20.83 Å³ per atom, 9.38 g/cm³", "Neighbours: Zr has 10 Zr (2 at 2.75 and 8 at 3.37 Å) and 4 Au at 3.08 Å. Au has 12 Zr at 3.08 Å [icosahedron].", "Formation energy: −0.340 eV per atom, from hcp Zr (space group P6_3/mmc) and fcc Au (space group Fm-3m).", "Magnetism: no moments. No lower state with moments came from a search in r²SCAN.", "r²SCAN had relaxed the crystal to 20.89 Å³ per atom.", "Band gap (PBE0): none, so it is a metal."]}, "run_times": {"this_calculation": ["r²SCAN single point, 18 runs: from 3 s (8 atoms, 5×5×5 k-mesh) to 95 s (16 atoms, 128 k-points, spin-polarised, light settings) on 4 vCPUs, summing to 9.5 min.", "r²SCAN relaxation (8 atoms, 256 k-points, 4 steps): 13 s on 4 vCPUs (Intel Xeon Platinum 8259CL).", "PBE0 relaxation (8 atoms, 5×5×5 k-mesh, 4 steps): 89 s on 16 vCPUs (AMD EPYC).", "Together these used 63 vCPU-minutes."]}}